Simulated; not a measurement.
{"series": "Core levels after a step on β-Si₃N₄(0001) with 6.0 NH₂ and 6.0 NH per nm²: a precursor of Al binds at N–H and loses Me as CH₄", "what_changes": "the rest of the precursor", "about": "These values are gathered from the members' own records, and the series may have further members that aren't given here. A pair of members is compared in the methods that have both. The methods disagree on it if two put it in opposite orders, each by more than any stated margin, and it's otherwise too close to tell if one is within that margin. Signs are counted likewise. A percentage is null where the mean size is within the margin. Agreement between methods doesn't show that they're right.", "quantities": [{"quantity": "Al 2p3/2 binding energy from the clean face's vacuum level, in eV", "methods_and_checks": ["Plane-wave PAW DFT in VASP 6.6.1, as the difference of total energies with and without a core hole, corrected on a surface for the hole's periodic images. Each functional takes the same structure, which r²SCAN+rVV10 in our DFT code relaxed, mostly from a learned potential's proposal. Each element's binding energies are tied to one measured line, so the functionals' agreement on their size shows little, and it's their changes between members that test them. The runs have a frozen core, and on our test molecules r²SCAN's 2p shifts of Al, Si, P and S were on average 6 to 7% larger than all-electron PySCF's, by up to 0.6 eV, and some metals' were off by as large a share or more. A small shift whose initial- and final-state parts nearly cancel can be off by a larger one. A member with unlike atoms of an element gives the sort that its note names. Unless the quantity names an element, that atom can be of another element from one member to the next, as the one that binds comes first. Outside metals each face has its own zero, its vacuum level, so a change of binding energy between faces includes that of their potentials, and spectra wouldn't show it as it stands. Members can differ in their site and coverage, and their own records have the known errors."], "members": [{"member": "AlMe₂(OiPr) monomer", "note": "2p3/2 of Al in C4H10AlO, bonded to O and C, and to 3 N of the surface; its sort is unchecked against measurements", "r²SCAN": 77.26, "HSE06": 77.19, "PBEsol": 77.09}, {"member": "AlMe₂Cl monomer", "note": "2p3/2 of Al in CH3AlCl, bonded to C and Cl, and to 3 N of the surface; its sort is unchecked against measurements", "r²SCAN": 77.58, "HSE06": 77.52, "PBEsol": 77.39}, {"member": "AlMe₃ monomer", "note": "2p3/2 of Al in C2H6Al, bonded to 2 C, and to 3 N of the surface; its sort is unchecked against measurements", "r²SCAN": 76.68, "HSE06": 76.62, "PBEsol": 76.55}], "agreement": {"margin": 0.1, "all methods": {"on_each_member's_sign": {"agree": 3, "disagree": 0}, "on_each_pair's_order": {"agree": 3, "disagree": 0}}, "HSE06 against r²SCAN": {"on_each_member's_sign": {"agree": 3, "disagree": 0}, "on_each_pair's_order": {"agree": 3, "disagree": 0}, "mean_difference": -0.0633, "mean_absolute_difference_as_percent_of_the_mean_size": 0.1, "mean_absolute_difference_in_changes_between_members_as_percent_of_their_mean_size": 1.1}, "PBEsol against r²SCAN": {"on_each_member's_sign": {"agree": 3, "disagree": 0}, "on_each_pair's_order": {"agree": 3, "disagree": 0}, "mean_difference": -0.163, "mean_absolute_difference_as_percent_of_the_mean_size": 0.2, "mean_absolute_difference_in_changes_between_members_as_percent_of_their_mean_size": 6.7}}}, {"quantity": "C 1s binding energy from the clean face's vacuum level, in eV", "methods_and_checks": ["Plane-wave PAW DFT in VASP 6.6.1, as the difference of total energies with and without a core hole, corrected on a surface for the hole's periodic images. Each functional takes the same structure, which r²SCAN+rVV10 in our DFT code relaxed, mostly from a learned potential's proposal. Each element's binding energies are tied to one measured line, so the functionals' agreement on their size shows little, and it's their changes between members that test them. The runs have a frozen core, and on our test molecules r²SCAN's 2p shifts of Al, Si, P and S were on average 6 to 7% larger than all-electron PySCF's, by up to 0.6 eV, and some metals' were off by as large a share or more. A small shift whose initial- and final-state parts nearly cancel can be off by a larger one. A member with unlike atoms of an element gives the sort that its note names. Unless the quantity names an element, that atom can be of another element from one member to the next, as the one that binds comes first. Outside metals each face has its own zero, its vacuum level, so a change of binding energy between faces includes that of their potentials, and spectra wouldn't show it as it stands. Members can differ in their site and coverage, and their own records have the known errors."], "members": [{"member": "AlMe₂(OiPr) monomer", "note": "1s of C in C4H10AlO, bonded to 3 H and Al; its sort is unchecked against measurements", "r²SCAN": 287.4, "HSE06": 287.43, "PBEsol": 287.5}, {"member": "AlMe₂Cl monomer", "note": "1s of C in CH3AlCl, bonded to 3 H and Al; its sort is unchecked against measurements", "r²SCAN": 287.33, "HSE06": 287.36, "PBEsol": 287.44}, {"member": "AlMe₃ monomer", "note": "1s of C in C2H6Al, bonded to 3 H and Al; its sort is unchecked against measurements", "r²SCAN": 286.84, "HSE06": 286.86, "PBEsol": 286.94}], "agreement": {"margin": 0.1, "all methods": {"on_each_member's_sign": {"agree": 3, "disagree": 0}, "on_each_pair's_order": {"agree": 2, "disagree": 0, "too_close_to_tell": 1}}, "HSE06 against r²SCAN": {"on_each_member's_sign": {"agree": 3, "disagree": 0}, "on_each_pair's_order": {"agree": 2, "disagree": 0, "too_close_to_tell": 1}, "mean_difference": 0.0267, "mean_absolute_difference_as_percent_of_the_mean_size": 0.0, "mean_absolute_difference_in_changes_between_members_as_percent_of_their_mean_size": 1.8}, "PBEsol against r²SCAN": {"on_each_member's_sign": {"agree": 3, "disagree": 0}, "on_each_pair's_order": {"agree": 2, "disagree": 0, "too_close_to_tell": 1}, "mean_difference": 0.103, "mean_absolute_difference_as_percent_of_the_mean_size": 0.0, "mean_absolute_difference_in_changes_between_members_as_percent_of_their_mean_size": 1.8}}}, {"quantity": "shift from the substrate's own line, of a surface atom that the species has changed, in eV", "methods_and_checks": ["Plane-wave PAW DFT in VASP 6.6.1, as the difference of total energies with and without a core hole, corrected on a surface for the hole's periodic images. Each functional takes the same structure, which r²SCAN+rVV10 in our DFT code relaxed, mostly from a learned potential's proposal. Each element's binding energies are tied to one measured line, so the functionals' agreement on their size shows little, and it's their changes between members that test them. The runs have a frozen core, and on our test molecules r²SCAN's 2p shifts of Al, Si, P and S were on average 6 to 7% larger than all-electron PySCF's, by up to 0.6 eV, and some metals' were off by as large a share or more. A small shift whose initial- and final-state parts nearly cancel can be off by a larger one. A member with unlike atoms of an element gives the sort that its note names. Unless the quantity names an element, that atom can be of another element from one member to the next, as the one that binds comes first. Outside metals each face has its own zero, its vacuum level, so a change of binding energy between faces includes that of their potentials, and spectra wouldn't show it as it stands. Members can differ in their site and coverage, and their own records have the known errors."], "members": [{"member": "AlMe₂(OiPr) monomer", "note": "1s of surface N bonded to 2 Si, and to Al of the species; its sort is unchecked against measurements", "r²SCAN": -0.5, "HSE06": -0.49, "PBEsol": -0.46}, {"member": "AlMe₂Cl monomer", "note": "1s of surface N bonded to 2 Si, and to Al of the species; its sort is unchecked against measurements", "r²SCAN": -0.46, "HSE06": -0.45, "PBEsol": -0.43}, {"member": "AlMe₃ monomer", "note": "1s of surface N bonded to 2 Si, and to Al of the species; its sort is unchecked against measurements", "r²SCAN": -0.58, "HSE06": -0.56, "PBEsol": -0.54}], "agreement": {"margin": 0.1, "all methods": {"on_each_member's_sign": {"agree": 3, "disagree": 0}, "on_each_pair's_order": {"agree": 1, "disagree": 0, "too_close_to_tell": 2}}, "HSE06 against r²SCAN": {"on_each_member's_sign": {"agree": 3, "disagree": 0}, "on_each_pair's_order": {"agree": 1, "disagree": 0, "too_close_to_tell": 2}, "mean_difference": 0.0133, "mean_absolute_difference_as_percent_of_the_mean_size": 2.6, "mean_absolute_difference_in_changes_between_members_as_percent_of_their_mean_size": null}, "PBEsol against r²SCAN": {"on_each_member's_sign": {"agree": 3, "disagree": 0}, "on_each_pair's_order": {"agree": 1, "disagree": 0, "too_close_to_tell": 2}, "mean_difference": 0.0367, "mean_absolute_difference_as_percent_of_the_mean_size": 7.1, "mean_absolute_difference_in_changes_between_members_as_percent_of_their_mean_size": null}}}]}